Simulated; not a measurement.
{"formula": "N2O4", "space_group": "P-1", "property": "Seebeck coefficient against doping and temperature", "of": {"carriers": "electrons"}, "method": {"name": "Boltzmann equation at a constant relaxation time, on HSE06's bands with spin–orbit coupling, as our own script fitted them to its levels and r²SCAN's", "program": "The DFT code and BoltzTraP2 26.3.1", "known_error": "In our only tests with gaps over 1 eV in r²SCAN, on three oxides and TiCoSb, whose gaps reach 2.2 eV, it fell short of all 14 measured coefficients, typically by a third."}, "notes": ["BoltzTraP2 interpolated the bands from 687 k-points that symmetry leaves distinct, and misses further points near the edges by about 1 meV.", "Each mass is that of one parabolic band with as many electrons and the same conductivity or Seebeck coefficient.", "The values without an axis are for grains of all orientations side by side. In so low a symmetry the axes are the conductivity's principal ones, which are found anew at each doping and temperature.", "While one sign of carrier conducts, the coefficient depends on how the relaxation time changes with energy, and not on its length. The second set of values has scattering in proportion to the density of states, which in doped crystals missed measurements by more, nearly always falling short, and sometimes had the wrong sign.", "Doping only moves the Fermi level in the static crystal's bands, which is crude at 10²¹ per cm³. Phonon drag and polarons are left out, and whether the crystal can be so doped or so heated isn't calculated.", "The remaining notes are on the crystal's structure and ground state.", "In a crystal of molecules, the gap in r²SCAN+rVV10 was typically 35 to 45% narrower than by G₀W₀ in our tests."], "caution": "Some of these results are doubtful; see the notes after them.", "structure": {"cell": {"a": 3.908, "b": 3.916, "c": 5.077, "alpha": 98.52, "beta": 78.51, "gamma": 82.38}, "sites": [["N", "2i", 0.1129, 0.0257, 0.3324], ["O", "2i", 0.0422, 0.7478, 0.7517], ["O", "2i", 0.3805, 0.8238, 0.2458]], "relaxed_in": "r²SCAN+rVV10", "starting_structure": "a calculated one from the Alexandria database"}, "values": {"net_doping_per_cm3": [1e+18, 1e+19, 1e+20, 1e+21], "seebeck_coefficient_microvolt_per_K": {"300 K": [-680, -482, -285, -106], "600 K": [-756, -558, -360, -169], "900 K": [-796, -598, -400, -205]}, "seebeck_coefficient_with_scattering_by_density_of_states_microvolt_per_K": {"300 K": [-649, -451, -255, -77], "600 K": [-716, -518, -320, -127], "900 K": [-754, -556, -358, -162]}, "seebeck_coefficient_by_axis_microvolt_per_K": {"best conducting": {"300 K": [-678, -480, -283, -105], "600 K": [-756, -557, -360, -170], "900 K": [-798, -599, -401, -206]}, "second": {"300 K": [-678, -480, -283, -103], "600 K": [-751, -553, -355, -163], "900 K": [-790, -592, -394, -198]}, "third": {"300 K": [-716, -517, -319, -129], "600 K": [-786, -588, -389, -193], "900 K": [-822, -624, -426, -228]}}, "conductivity_over_relaxation_time_1e18_per_ohm_m_s": {"300 K": [0.01, 0.1, 1.0, 9.6], "600 K": [0.0091, 0.091, 0.9, 8.5], "900 K": [0.0077, 0.077, 0.76, 7.1]}, "conductivity_over_relaxation_time_by_axis_1e18_per_ohm_m_s": {"best conducting": {"300 K": [0.015, 0.15, 1.5, 14], "600 K": [0.014, 0.14, 1.3, 13], "900 K": [0.011, 0.11, 1.1, 11]}, "second": {"300 K": [0.013, 0.13, 1.3, 12], "600 K": [0.012, 0.12, 1.2, 11], "900 K": [0.0096, 0.096, 0.95, 8.8]}, "third": {"300 K": [0.0018, 0.018, 0.18, 2.2], "600 K": [0.0021, 0.021, 0.21, 2.2], "900 K": [0.002, 0.02, 0.2, 2.0]}}, "fermi_level_above_the_conduction_band_bottom_eV": {"300 K": [-0.15, -0.09, -0.02, 0.07], "600 K": [-0.34, -0.22, -0.1, 0.04], "900 K": [-0.56, -0.38, -0.2, -0.01]}, "conductivity_mass_in_electron_masses": {"300 K": [2.8, 2.8, 2.8, 2.9], "600 K": [3.1, 3.1, 3.1, 3.3], "900 K": [3.7, 3.7, 3.7, 3.9]}, "seebeck_mass_in_electron_masses": {"300 K": [4.3, 4.3, 4.2, 3.8], "600 K": [3.8, 3.8, 3.8, 3.6], "900 K": [3.5, 3.5, 3.5, 3.3]}, "highest_power_factor_over_relaxation_time_1e10_W_per_m_K2_s": {"300 K": 12, "600 K": 24, "900 K": 30}, "doping_at_that_power_factor_per_cm3": {"300 K": 5e+20, "600 K": 1e+21, "900 K": 1e+21}, "seebeck_coefficient_at_that_power_factor_microvolt_per_K": {"300 K": -154, "600 K": -169, "900 K": -205}, "gap_of_these_bands_eV": 4.01}, "ground_state": {"method": "r²SCAN+rVV10", "program": "dft", "energy_above_hull_meV_per_atom": 13, "magnetic_order": "none"}, "notes_on_the_results": {"notes": ["The bands are r²SCAN's, corrected by a fit to HSE06's own levels at 86 k-points. Near the edges the fit misses a point that is left out of it by about 1 meV, on average.", "The bands have a gap of 4.01 eV, against a gap of 2.77 eV in r²SCAN with spin–orbit coupling.", "Within 0.3 eV of their bottom, the conduction bands have minima at the zone-boundary point k = (0, 0, 0.5) (one valley). Here k is in the reciprocal axes of the conventional cell. Valleys with a barrier of under 15 meV between them count as one.", "The highest power factor is sought among the dopings of 10¹⁷ to 10²¹ per cm³ that give the coefficient the carriers' own sign, and leave the Fermi level within 0.5 eV of the gap. At 600 and 900 K it is still rising at one of those limits.", "The remaining notes are on the crystal's structure and ground state.", "The crystal's relaxation moved far from the starting structure.", "The crystal lies 13 meV per atom above another structure of this formula, a measured one (COD 2104473) in space group Im-3."]}, "run_times": {"this_property": ["r²SCAN single point, 2 runs (6 atoms): 3 s (144 k-points) and 7 s (560 k-points) on 4 vCPUs (Intel Xeon).", "r²SCAN single point with band energies, 3 runs (6 atoms, 144 k-points): from 3 s (bands at 38 k-points) to 8 s (bands at 412 k-points) on 4 vCPUs (Intel Xeon), summing to 16 s.", "r²SCAN+SOC single point with band energies, 4 runs (6 atoms, 144 k-points): from 12 s (bands at 38 k-points) to 21 s (bands at 305 k-points) on 16 vCPUs, summing to 65 s.", "Gaussian-process model of a hybrid's correction to the bands, 3 runs: 1 to 2 s each on 4 vCPUs (Intel Xeon), summing to 5 s.", "HSE06+SOC single point with band energies, 2 runs (6 atoms, 75 k-points, light settings): 2.6 min (bands at 20 k-points) and 4.4 min (bands at 28 k-points) on 16 vCPUs (AMD EPYC).", "BoltzTraP2, band interpolation and Boltzmann transport (6 atoms, 3 bands, 687 irreducible k-points): 23 s on 4 vCPUs (Intel Xeon).", "BoltzTraP2, band interpolation and search for valleys (6 atoms, 3 bands, 687 irreducible k-points): 19 s on 4 vCPUs (Intel Xeon).", "Together these used 2.2 vCPU-hours."]}}